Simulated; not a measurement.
{"formula": "AgCdRhF6", "space_group": "P4_2nm", "property": "band gap", "method": {"name": "HSE06, without phonons or spin–orbit coupling, but for the values that name the coupling", "program": "dft", "known_error": "In our tests on 13 compounds of Ru, Rh or Os without moments, to which it gave under 2.3 eV, HSE06's gap was always wider than the measured one, by 0.35 eV on average."}, "notes": ["If this gap lies between the filled and the empty d levels of Rh, excitations within that shell can absorb light far below it.", "HSE06's band edges were sought on its k-mesh, at points where the ground state's bands lie at or near their edges, and where its own levels pointed to a narrower gap. So a place that symmetry doesn't fix is usually taken from those bands, and is only rough.", "Coordinates of k are in the reciprocal axes of the conventional cell."], "structure": {"cell": {"a": 5.074, "c": 10.223}, "sites": [["Ag", "2a", 0, 0, 0], ["Cd", "2a", 0, 0, 0.3282], ["Rh", "2a", 0, 0, 0.6646], ["F", "4c", 0.176, 0.176, 0.5144], ["F", "4c", 0.1911, 0.1911, 0.8068], ["F", "4c", 0.2227, 0.2227, 0.1725]], "relaxed_in": "r²SCAN", "starting_structure": "a calculated one from the Alexandria database"}, "values": {"band_gap_eV": 3.3, "gap_type": "indirect", "valence_top_at": "near k = (0.2, 0, 0)", "conduction_bottom_at": "A", "least_direct_gap_eV": 3.34, "least_direct_gap_at": "A", "band_gap_with_spin_orbit_eV": 3.27}, "ground_state": {"method": "r²SCAN", "program": "dft", "energy_above_hull_meV_per_atom": 34, "band_gap_eV": 1.74, "magnetic_order": "none"}, "notes_on_the_results": {"notes": ["The gap with spin–orbit coupling is HSE06's, less the 0.03 eV that the coupling takes from the gap in r²SCAN on this structure."]}, "run_times": {"this_property": ["HSE06 single point with band energies (18 atoms, 75 k-points, bands at 7 k-points): 61 s on 16 vCPUs (Intel Xeon).", "r²SCAN+SOC single point with band energies (18 atoms, 75 k-points, with a search for the band edges over many further k-points): 28 s on 16 vCPUs (AMD EPYC).", "Together these used 24 vCPU-minutes.", "Of these, the runs added for a study of the band edges with spin–orbit coupling (methods run: r²SCAN+SOC) used 7.5 vCPU-minutes.", "A calculation may also rest on runs that weren't added for it."]}}